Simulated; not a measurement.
{"formula": "Cu2Al2Se3S", "space_group": "C2", "property": "point defect", "of": {"defect": "S vacancy"}, "method": {"name": "HSE06 supercell at one k-point, with the atoms held where r²SCAN left them after a search in PBEsol, and corrected for its size", "program": "VASP 6.6.1, with our DFT code for the band gap and the permittivities, and pydefect 0.10.1 for the correction", "known_error": "Seven anion vacancies' levels were 0.5 eV from measured ones on average."}, "notes": ["Charges from +2 to −4 were calculated, in a supercell of 48 atoms whose images lie 10.3 Å apart. There, at one mean-value k-point, away from Γ, VASP relaxed 19 defect structures with PBEsol, and then, with r²SCAN, the best at each charge that the defect held. A relaxation stops, often at its first step in the second functional, once it is predicted to gain under 4 meV more in the first or 8 meV in the second, and that gain is counted. One that runs out of steps may have up to 50 meV left. The size correction (after Kumagai and Oba) uses a static permittivity of 8.5 to 8.9 by axis.", "Only the nearest neighbours are listed, so longer bonds may be left out.", "The remaining notes are on the crystal's structure and ground state.", "r²SCAN puts Cu's and Ag's filled d levels too high, so such a compound's gap is typically 0.6 to 1.1 eV too narrow, and can close."], "caution": "Some of these results are doubtful; see the notes after them.", "structure": {"cell": {"a": 12.183, "b": 5.52, "c": 5.516, "beta": 116.53}, "sites": [["Cu", "4c", 0.1179, 0, 0.8519], ["Al", "4c", 0.1227, 0.4793, 0.3787], ["Se", "2a", 0, 0.7332, 0], ["Se", "4c", 0.2502, 0.7341, 0.7502], ["S", "2b", 0, 0.2471, 0.5]], "relaxed_in": "r²SCAN", "starting_structure": "a calculated one from the Open Quantum Materials Database"}, "values": {"host_band_gap_eV": 2.46, "stable_charges": [2, 0, -1, -2], "transition_levels": [{"charges": "+2/0", "above_valence_band_eV": 0.38, "below_conduction_band_eV": 2.08}, {"charges": "0/-1", "above_valence_band_eV": 1.77, "below_conduction_band_eV": 0.69}, {"charges": "-1/-2", "above_valence_band_eV": 2.28, "below_conduction_band_eV": 0.18}]}, "ground_state": {"method": "r²SCAN", "program": "our DFT code", "energy_above_hull_meV_per_atom": 4, "magnetic_order": "none"}, "notes_on_the_results": {"notes": ["VASP then ran HSE06 on five of the defect's structures and on the perfect cell, with the atoms held. Those are the states that were stable in r²SCAN or might become so, and the hybrid hasn't tested any other charge. The valence-band top is the perfect cell's highest level, moved by r²SCAN's step from its k-point to the true top, and the gap of 2.5 eV is HSE06's by our DFT code.", "As the Fermi level rises through the gap, the defect's charge goes from +2 to 0, then −1, then −2. (+2/0) lies 0.38 eV above the valence-band top and 2.08 eV below the conduction-band bottom. It takes more than one electron at once (negative U), and there the charge +1 lies 1.09 eV higher. (0/−1) lies 1.77 eV above the valence-band top and 0.69 eV below the conduction-band bottom. (−1/−2) lies 2.28 eV above the valence-band top and 0.18 eV below the conduction-band bottom.", "Counting from the valence-band top, the study from r²SCAN's energies, in the same gap, has (+2/0) at 0.34 eV; (0/−1) at 1.84 eV; (−1/−2) at 2.38 eV.", "At a charge of +2, one Al atom nearby moves 1.1 Å away from the site, and then has 3 Se at 2.31 to 2.36 Å and 1 Cu at 2.75 Å, while one other Al atom moves 1.1 Å away from the site. At a charge of 0, its 2 nearest Cu (at first 2.28 Å away) move about 0.8 Å inwards, and its 2 nearest Al (at first 2.28 Å away) move about 0.35 Å inwards. At a charge of −1, with one unpaired electron and 73% of the atoms' spin on two Al, two Cu and two Se, one Cu atom nearby moves 1.0 Å towards the site, and then has 1 Cu at 2.39 Å, 2 Al at 2.58 to 2.69 Å and 2 Se at 2.61 to 2.81 Å, while one other Cu atom moves 1.0 Å towards the site. At a charge of −2, one Cu atom nearby moves 1.1 Å towards the site, and then has 1 Cu at 2.33 Å, 2 Al at 2.52 Å and 1 Se at 2.58 Å, while one other Cu atom moves 1.1 Å towards the site.", "That near the conduction-band bottom, and at so high a charge, (−1/−2) may not lie in the gap at all, given the error of the correction for the cell's size.", "HSE06 often makes so wide a gap too narrow, by a few tenths of an eV or, in the widest, by over 2 eV, so levels may lie further from one edge or both than is given, and one just inside the true gap may be missed."]}, "run_times": {"this_property": ["Our DFT code, r²SCAN single point (8 atoms, 60 k-points): 9 s on 4 vCPUs (Intel Xeon).", "Our DFT code, HSE06 single point with band energies (8 atoms, 60 k-points, bands at 2 k-points): 64 s on 16 vCPUs (AMD EPYC).", "Our DFT code, r²SCAN single point with band energies (8 atoms, 135 k-points, bands at 4 k-points): 18 s on 4 vCPUs (Intel Xeon 6975P-C).", "Our DFT code, r²SCAN DFPT Γ-point phonons, permittivity and Born charges with their ground state (8 atoms, 96 k-points, further k-points of its own for the field's response): 1.9 min on 4 vCPUs (AMD EPYC 9R45).", "pydefect, finite-size charge corrections, 26 runs: 2 to 4 s each on 4 vCPUs, summing to 64 s.", "Its runs, timed or not, include those on the perfect crystal, and the semilocal search for the defect's structures."]}}